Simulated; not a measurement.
{"formula": "Rb2GdTbTe4", "space_group": "P-3m1", "property": "refractive index and optical absorption", "method": {"name": "r²SCAN+rVV10 by independent particles, moved to HSE06's gap, without excitons, local fields, phonons or spin–orbit coupling", "program": "our DFT code", "known_error": "We have no test on magnets or with 4f electrons held in the core, and in our tests on 54 other crystals with direct gaps over 1.2 eV, it missed the refractive index measured below the gap by 3% on average."}, "notes": ["Spin–orbit coupling, which is left out, may change the gap and this spectrum.", "Spin–orbit coupling, which is left out, may lower the onsets.", "The onsets share the error of HSE06's gap. In our tests on six semiconductors with 4f electrons in the core, HSE06's gap was narrower than the measured one, mostly an edge of absorption, by 0.35 eV on average and by up to 0.6.", "The remaining notes are on the crystal's structure and ground state.", "Tb is calculated as trivalent, with its 4f electrons held in the core, so their moment and levels are left out. Its PAW file is pslibrary's, regenerated with an added f projector that was set by agreement with VASP.", "The gap in r²SCAN+rVV10 is typically 20 to 30% too narrow, by our tests.", "r²SCAN+rVV10 can choose the wrong magnetic order, or give one to a crystal that really has none."], "caution": "Some of these results are doubtful; see the notes after them.", "values": {"refractive_index_at_long_wavelengths": 2.49, "electronic_permittivity": 6.19, "refractive_index_at_589_nm": 2.82, "refractive_index_at_589_nm_by_polarisation": {"across c": 2.91, "along c": 2.63}, "birefringence_at_long_wavelengths": 0.148, "birefringence_at_589_nm": 0.301, "abbe_number": null, "onset_of_direct_absorption_at_1_per_μm_eV": 2.5, "onset_above_band_gap_eV": 0.52, "onset_of_direct_absorption_at_10_per_μm_eV": 2.83, "direct_absorption_at_589_nm_per_μm": 0.16, "efficiency_of_an_ideal_solar_cell_0.5_μm_thick_by_direct_absorption_percent": 12.7}, "structure": {"cell": {"a": 4.502, "c": 16.928}, "sites": [["Rb", "2d", "1/3", "2/3", 0.2507], ["Gd", "1a", 0, 0, 0], ["Tb", "1b", 0, 0, 0.5], ["Te", "2d", "1/3", "2/3", 0.6007], ["Te", "2d", "1/3", "2/3", 0.898]], "relaxed_in": "r²SCAN+rVV10", "starting_structure": "a calculated one from the Open Quantum Materials Database"}, "ground_state": {"method": "r²SCAN+rVV10", "program": "our DFT code", "energy_above_hull_meV_per_atom": 3, "magnetic_order_without_the_4f_moments_of_Tb": "antiferromagnetic"}, "notes_on_the_results": {"notes": ["Every transition is moved up by 0.36 eV, which makes the least direct gap 1.98 eV, as in HSE06. That is also its band gap.", "The transition across r²SCAN+rVV10's least direct gap is weak: its Kane energy 2|p|²/m is 0.01 eV, as a mean over polarisations (0.02 across c and 0.00 along c). That is summed over the 2 transitions within about 0.03 eV of the lowest. The first transition at that point whose mean Kane energy is 1 eV or more lies 0.81 eV higher.", "Direct absorption that is under 1 per μm, but can still matter in a thick piece, begins at the least direct gap of 1.98 eV.", "Some polarisation reaches 1 per μm at 2.25 eV, and at 2.65 eV all of them do, a spread of 0.40 eV. By axis, it is first reached at 2.42 eV across c and 2.65 eV along c.", "Up to 9 eV, the mean ε₂, smoothed by 0.1 eV, has peaks of 10 at 3.2 eV, 8.7 at 5.3 eV and 8.0 at 6.4 eV.", "Light of 589 nm lies above the direct gap, so the index there is the real part of a complex one, which we haven't tested and which can change fast with the wavelength. The mean index rises by 0.4300 from 656 to 486 nm, for an Abbe number of 4.2, which doesn't count, since the crystal absorbs at or near those wavelengths.", "Sunlight (AM1.5G) offers 15.1 mA/cm² above the band gap of 1.98 eV, of which a film 500 nm thick on a mirror, with no reflection at its front, absorbs 8.3. With only the radiative loss of a perfect absorber with that gap, a film's efficiency would be 12.7%.", "In a magnet one shift for all transitions is crude, and those within an ion's own shell, which colour many such crystals, are missing. If p, d or f levels of Te form a band edge, spin–orbit coupling mixes them, which can brighten a weak or forbidden transition, though not one that parity forbids, and can shrink the spread between polarisations. The 4f electrons of Tb are held in the core, so every transition from or to them is missing, and the real crystal can absorb light below these onsets. r²SCAN+rVV10 misplaces the f levels of Gd, so the transitions from or to them are unreliable.", "The order of its spins splits polarisations that the given structure makes alike, so the spread of the onsets is unsure, and the birefringence may owe something to that order."]}, "run_times": {"this_property": ["Our DFT code, HSE06 single point with band energies (16 atoms, 18 k-points, bands at 8 k-points, spin-polarised): 14 min on 32 vCPUs (Intel Xeon).", "Our DFT code, PBEsol+U single point (16 atoms, 6 k-points, spin-polarised): 1.9 min on 4 vCPUs (Intel Xeon).", "Our DFT code, HSE06 single point (16 atoms, 18 k-points, spin-polarised): 4.9 min on 32 vCPUs (Intel Xeon).", "Our DFT code, r²SCAN+rVV10 single point with independent-particle optics (16 atoms, 96 k-points, 245 bands, k·p interpolation between the k-points, spin-polarised): 4.3 min on 16 vCPUs (Intel Xeon).", "Our DFT code, r²SCAN+rVV10 single point with independent-particle optics (16 atoms, 96 k-points, 1 k-point for the optics, 68 empty bands, spin-polarised): 2.5 min on 16 vCPUs (Intel Xeon).", "Together these used 12 vCPU-hours."]}}